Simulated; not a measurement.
{"formula": "GdAgGe", "space_group": "P-62m", "property": "sound speeds, the Debye temperature, and rough estimates of the thermal conductivity", "method": {"name": "Christoffel's equation for sound, starting from the crystal as relaxed in LDA", "program": "dft", "run_in": "LDA", "by_quantity": ["Debye temperature, longitudinal speed of sound, transverse speed of sound: LDA, from the elastic constants"], "in_general": "The elastic constants, from strained cells in the ground state's own method, give the speeds and the Debye temperature. Cahill's model gives the conductivity of a glass, and Slack's formula a rough one for the crystal, with no scattering calculated and the anharmonicity guessed from Poisson's ratio. In our test on 51 measured crystals, with r²SCAN's elastic constants, Slack's was typically off by a factor of 2.6, either way. The ground state's own program gives the stresses. Our own scripts fit the elastic constants to them, and apply the published formulas."}, "structure": {"cell": {"a": 7.003, "c": 4.167}, "sites": [["Gd", "3f", 0.4171, 0, 0], ["Ag", "3g", 0.751, 0, 0.5], ["Ge", "1a", 0, 0, 0], ["Ge", "2d", "1/3", "2/3", 0.5]], "relaxed_in": "LDA", "starting_structure": "a measured one from the Crystallography Open Database"}, "values": {"longitudinal_sound_speed_of_a_polycrystal_in_km/s": 4.28, "shear_sound_speed_of_a_polycrystal_in_km/s": 2.41, "Debye_mean_of_the_sound_speeds_in_km/s": 2.66, "highest_sound_speed_in_any_direction_in_km/s": 4.48, "lowest_sound_speed_in_any_direction_in_km/s": 2.11, "acoustic_impedance_of_a_polycrystal_in_MRayl": 40.7, "Debye_temperature_from_the_elastic_constants_in_K": 294, "least_lattice_thermal_conductivity_at_300_K_by_Cahill's_model_in_W/(m_K)": 0.65, "lattice_thermal_conductivity_at_300_K_by_Slack's_formula_in_W/(m_K)": null}, "notes_on_the_results": {"notes": ["Sound, from the elastic constants by the DFT code's LDA: in a polycrystal 4.28 km/s lengthwise and 2.41 in shear, from a bulk modulus of 101 GPa, a shear modulus of 55.0 GPa and a density of 9.51 g/cm³. Its acoustic impedance is 40.7 MRayl.", "The three waves' speeds in km/s are 4.09, 2.74 and 2.28 along a; 4.15, 2.74 and 2.74 along c. Over all directions they range from 2.11 to 4.48.", "Debye temperature: 294 K, from a mean speed of 2.66 km/s, which is over the single crystal's directions and weights the slowest waves most.", "Cahill's model gives 0.65 W/(m K) at 300 K for the conductivity that its lattice would have as a glass, which is roughly the least that it could have.", "In LDA it is a metal, whose electrons carry and scatter heat, so Slack's estimate is left out."]}, "run_times": {"this_calculation": ["LDA relaxation in a fixed cell for the elastic constants, 9 runs (18 atoms, 308 k-points, spin-polarised): from 2.4 min (3 steps) to 42 min (7 steps) on 16 vCPUs, summing to 1.9 h."]}}